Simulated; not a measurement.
{"property": "binding of a point defect to a dislocation", "host": "C", "host_structure": "diamond-cubic", "dislocation": "90° Shockley partial", "burgers_vector": "1/6⟨112⟩, 1.45 Å long", "line": "⟨110⟩", "glide_plane": "{111}", "form": "glide set, with the double-period reconstruction", "defect": "C vacancy", "series": ["Substitutes for C, and its vacancy, at the 90° Shockley partial (double period) in diamond, by defect", "C vacancy at the dislocations of diamond, by dislocation", "A vacancy at the 90° Shockley partial (double period) in diamond-cubic elements, by host"], "definition": "The defect's energy in the perfect crystal less that at its best place found at the core, each over the same cell without it, so that a positive value means attraction. The defect is defined by the atoms added and removed, and may take any shape. The main value has the Fermi level at the middle of each method's own gap, and on each side the charge that HSE06 makes stable there, among those found. The cores' own bands keep their filling.", "cell": "A periodic cell of 576 atoms, 10.1 Å long along the line, has two straight dislocations of opposite sign, joined by a ribbon of intrinsic stacking fault. Each lies 12 Å from the nearest other, and the cell was strained to cancel its mean stress, except along the line. One dislocation takes the defect.", "method": "Plane-wave PAW DFT in our DFT code, at 0 K, with no vibrations or spin–orbit coupling. Every run has a cutoff of 330 eV (the middle of its fade, and below the program's default for many elements) and Gaussian smearing of 0.01 eV. r²SCAN relaxed the structures, at its own lattice. The values in HSE06 and a dielectric-dependent r²SCAN hybrid (17.3% exact exchange, which is 1/ε∞ in r²SCAN) are single points on those. Each supercell's energy follows our DFT code's search for lower electronic states, magnetic ones included. The reference is a perfect supercell of 576 atoms with the same length along the line. Forces are under 0.02 eV/Å, at the k-point (¼, ¼, ¼). Charged cells have Kumagai and Oba's correction, with r²SCAN's static permittivity (a mean of 5.8), and the two cells are aligned by the potential at the atoms farthest from the cores. A charge counts only where our own test finds its carriers bound to the defect, and not spread through the cell or along a core. A carrier that only a hybrid's own relaxation would trap is missed.", "search": "At the core the learned potential PET-MAD made 79 relaxations, from unlike sites and from random leaps. At each charge of the main search another learned potential relaxed 59 starts. DFT relaxed 9 structures: the lowest of those and some sites picked for their strain or bonding, and at other charges its own lowest. The perfect crystal was searched likewise, with 6 in DFT.", "known_errors": "This kind of calculation missed its small check against measurements. In Si, r²SCAN binds neutral O 44% and neutral B 90% more strongly than measured, and neutral Au 53% more weakly, though measurements average over sites. A weaker check of sites, mostly against images of nitride alloys, passed with 9 of 10: in eight cases in GaN, AlN and diamond (four from one experiment) r²SCAN puts the solute on the observed side of the core, as its size alone would, and in GaN it picks the dislocation that gathers more Al, but not the one that gathers more Mg. Binding energies in other hosts, and the charge levels, are unchecked. In 15 repeats, a cell with 1.8 times the atoms changed r²SCAN's binding by 0.025 eV (3%) on average, and by up to 0.08 eV (20%) for a charged dopant in GaAs. In 5, a longer line changed it by 0.016 eV (1%) on average. In 29 random cases, two searches from different seeds, one twice as wide and neither with exchanges of atoms, gave main values within 0.05 eV in 25. For a vacancy and an interstitial in SiC they differed by 0.6 and 0.7 eV (19 and 66%). In 6 cases the energy at some charge differed by over 0.1 eV, so the other charges and the levels are less sure. On 67 bindings in 14 semiconductors, r²SCAN in VASP differed by 0.024 eV (2%) on average, and at most by 0.18 eV (43%), for Cu in InP. That leaves out five in which VASP ended in another spin state, and those in which it gave no value. In 58 tests of r²SCAN, PBEsol and RPBE on small cells, these settings gave forces within 0.5% of those at 600 eV with the default cores.", "charge": {"at_the_core": 0, "in_the_perfect_crystal": -1}, "binding_energy_eV": {"r²SCAN": 2.75, "HSE06": 2.86, "dielectric-dependent r²SCAN hybrid": 2.6}, "agreement": "All find attraction. They span 0.26 eV, or 10% of their mean size.", "by_charge": {"+2": {"r²SCAN at the core": "not calculated", "r²SCAN in the perfect crystal": "4 C at 1.69 Å from the defect's middle, 0.0 μB, and metastable, as freeing carriers to a band gains 0.10 eV"}, "+1": {"r²SCAN at the core": "3 C at 1.44–1.73 Å from the defect's middle, 1.0 μB", "r²SCAN in the perfect crystal": "4 C at 1.67–1.68 Å from the defect's middle, 1.0 μB", "binding_eV": {"r²SCAN": 2.71, "HSE06": 2.74}}, "0": {"r²SCAN at the core": "4 C at 1.44–1.70 Å from the defect's middle, 0.0 μB", "r²SCAN in the perfect crystal": "4 C at 1.66 Å from the defect's middle, 0.0 μB", "binding_eV": {"r²SCAN": 3.13, "HSE06": 3.23}}, "−1": {"r²SCAN at the core": "3 C at 1.40–1.68 Å from the defect's middle, 1.0 μB", "r²SCAN in the perfect crystal": "4 C at 1.64 Å from the defect's middle, 3.0 μB", "binding_eV": {"r²SCAN": 2.64, "HSE06": 2.68}}, "−2": {"r²SCAN at the core": "4 C at 1.55–1.78 Å from the defect's middle, 2.0 μB", "r²SCAN in the perfect crystal": "4 C at 1.63–1.64 Å from the defect's middle, 2.0 μB", "binding_eV": {"r²SCAN": 3.34, "HSE06": 3.36}}, "−3": {"r²SCAN at the core": "not calculated", "r²SCAN in the perfect crystal": "4 C at 1.63–1.66 Å from the defect's middle, 1.0 μB, and metastable, as freeing carriers to a band gains 0.56 eV"}}, "charge_levels": {"about": "Transitions between the charges that count, in eV above the perfect crystal's valence edge, so with no shallow, hydrogen-like ones. HSE06 has only the charges that r²SCAN makes stable in or near its gap, at the core or in the crystal. The core's are given only within the window in which the clean core stays neutral, as judged by the clean array's bands and by opening a bond to trap two carriers.", "r²SCAN": {"crystal's_gap": 4.38, "in_the_perfect_crystal": {"+1/0": 0.39, "0/−1": 1.81, "−1/−2": 4.19}, "window": [0.01, 3.88], "at_the_core": {"0/−1": 2.3, "−1/−2": 3.49}, "binding_eV_with_the_Fermi_level_at_the_window's_ends": [2.75, 3.03]}, "HSE06": {"crystal's_gap": 5.29, "in_the_perfect_crystal": {"+2/+1": 0.24, "+1/0": 0.75, "0/−1": 2.27, "−1/−2": 4.81}, "window": [0.01, 4.81], "at_the_core": {"+1/0": 0.27, "0/−1": 2.81, "−1/−2": 4.13}, "binding_eV_with_the_Fermi_level_at_the_window's_ends": [2.51, 3.36]}}, "by_place": {"about": "r²SCAN's binding at each unlike place that it relaxed, with the charge 0 there and in the perfect crystal.", "columns": ["x from the core's middle (Å)", "y", "the clean site's volume (% over the crystal's)", "nearest atoms", "binding (eV)"], "rows": [[-0.3, -0.7, 3.4, "4 C at 1.44–1.70 Å from the defect's middle", 3.13], [0.4, -0.7, 2.6, "4 C at 1.43–1.76 Å from the defect's middle", 2.98], [5.8, -6.2, -0.3, "4 C at 1.64–1.67 Å from the defect's middle", 0.0, "between the dislocations"]]}, "structures_in_r²SCAN": {"about": "Of the main states. Atoms are given in Å from the middle of the defect, with z along the line, and at the core y normal to {111}. The crystal's nearest neighbours are 1.54 Å apart.", "clean_core": {"period_ang": 5.03, "in_5.03_ang_of_line": {"rings_of_3_4_5_or_7_atoms": {"5": 4, "7": 8}, "atoms_without_their_four_usual_neighbours": {}}, "shortest_and_longest_bonds_ang": {"C–C": [1.48, 1.71]}, "least_and_greatest_bond_angle_deg": [94, 133]}, "at_the_core": {"ang_from_the_core's_middle": 0.8, "side": "the extra half-plane's (compressed)", "clean_site's_Voronoi_volume_percent_over_the_crystal's": 3.4, "clean_site's_neighbours": {"C": 4}, "electron's_potential_energy_at_the_clean_site_over_the_far_atoms'_eV": -0.08, "nearest_atoms": "4 C at 1.44–1.70 Å from the defect's middle", "ang_off_its_site": 0.0, "host_atoms_that_moved_over_0.3_bonds": 0, "moment_added_to_the_cell_muB": 0.0, "atoms": ["C 0.58 0.63 1.16", "C 0.38 -1.52 -0.45", "C -1.44 0.09 0.86", "C -0.04 0.53 -1.62", "C -1.01 -1.94 -0.42", "C -1.48 0.12 -1.66", "C -2.11 0.67 -0.39", "C 2.17 0.10 0.76", "C -1.65 -1.40 0.86", "C 1.05 -1.94 0.85", "C 0.40 2.15 0.93", "C 0.29 2.10 -1.59", "C 0.72 0.02 2.55", "C 0.42 -1.47 2.20", "C -0.40 2.67 -0.36", "C 0.76 -0.03 -2.63", "C -1.68 -1.41 -1.67"]}, "in_the_perfect_crystal": {"nearest_atoms": "4 C at 1.64 Å from the defect's middle", "moment_added_to_the_cell_muB": 3.0, "charge_correction_eV": 0.2, "atoms": ["C -0.78 0.55 -1.34", "C -0.78 0.55 1.34", "C 0.00 -1.64 0.00", "C 1.55 0.55 0.00", "C -0.01 0.00 -2.50", "C -0.01 0.00 2.50", "C -1.44 -2.05 0.00", "C -2.17 0.00 -1.26", "C -0.73 2.04 -1.26", "C 1.45 2.04 0.00", "C 0.72 -2.05 -1.25", "C 2.17 0.00 -1.25", "C -0.73 2.04 1.26", "C -2.17 0.00 1.26", "C 2.17 0.00 1.25", "C 0.72 -2.05 1.25"]}}, "run_times": ["r²SCAN relaxation of the host alone in the dipole's cell, with a search for lower electronic states, in our DFT code (576 atoms): 310 s on 8 vCPUs (AMD EPYC).", "a search of a defect's sites and shapes, with the learned potential PET-MAD, 2 runs (576 atoms): 398 to 533 s each on 16 vCPUs (AMD EPYC).", "r²SCAN relaxation of the defect in the dipole's cell, with a search for lower electronic states, in our DFT code, 9 runs (575 atoms): 23 to 67 s each on one H100.", "relaxations with a learned potential, and not DFT, 11 runs (575 atoms): 7 to 16 s each on one shared H100.", "HSE06 single point of the defect in the dipole's cell, with a search for lower electronic states, in our DFT code, 4 runs (575 atoms): 25 to 83 s each on one H100.", "HSE06 single point of the host alone in the dipole's cell, with a search for lower electronic states, in our DFT code (576 atoms): 22 s on one H200.", "r²SCAN relaxation of carriers that the clean core traps, in the dipole's cell, with a search for lower electronic states, in our DFT code, 2 runs (576 atoms): 314 to 429 s each on 8 vCPUs (AMD EPYC).", "dielectric-dependent r²SCAN hybrid single point of the defect in the dipole's cell, with a search for lower electronic states, in our DFT code (575 atoms): 54 s on one H100.", "dielectric-dependent r²SCAN hybrid single point of the host alone in the dipole's cell, with a search for lower electronic states, in our DFT code (576 atoms): 29 s on one H100.", "r²SCAN relaxation of the host alone in the perfect supercell, with a search for lower electronic states, in our DFT code (576 atoms): 261 s on 8 vCPUs (AMD EPYC).", "r²SCAN relaxation of the defect in the perfect supercell, with a search for lower electronic states, in our DFT code, 6 runs (575 atoms): 537 to 4,479 s each on 8 vCPUs (AMD EPYC).", "HSE06 single point of the defect in the perfect supercell, with a search for lower electronic states, in our DFT code, 4 runs (575 atoms): 24 to 37 s each on one H200.", "HSE06 single point of the host alone in the perfect supercell, with a search for lower electronic states, in our DFT code (576 atoms): 25 s on one H200.", "HSE06 single point of the defect in the perfect supercell, with a search for lower electronic states, in our DFT code, 2 runs (575 atoms): 26 to 32 s each on one H100.", "dielectric-dependent r²SCAN hybrid single point of the defect in the perfect supercell, with a search for lower electronic states, in our DFT code (575 atoms): 36 s on one H100.", "dielectric-dependent r²SCAN hybrid single point of the host alone in the perfect supercell, with a search for lower electronic states, in our DFT code (576 atoms): 42 s on one H200."]}